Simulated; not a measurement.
{"formula": "K2NaZnB5O10", "space_group": "C2/c", "property": "refractive index and optical absorption", "method": {"name": "r²SCAN by independent particles, moved to HSE06's gap, without excitons, local fields, phonons or spin–orbit coupling", "program": "dft", "known_error": "In our tests on 54 crystals with direct gaps over 1.2 eV, it missed the refractive index measured below the gap by 3% on average, while Abbe numbers were about a quarter too high, and absorption near the edge was often only half the measured."}, "notes": ["The onsets share the error of HSE06's gap. In our tests on 19 crystals other than halides to which it gave over 6 eV, HSE06 missed the measured gap, mostly an edge of absorption, by 0.65 eV on average, and was usually too narrow.", "The remaining notes are on the crystal's structure and ground state.", "The gap in r²SCAN is typically 20 to 30% too narrow, by our tests."], "structure": {"cell": {"a": 7.948, "b": 12.909, "c": 19.418, "beta": 99.77}, "sites": [["K", "8f", 0.0458, 0.0836, 0.4227], ["K", "8f", 0.0958, 0.4063, 0.9385], ["Na", "4e", 0, 0.3536, 0.25], ["Na", "4e", 0, 0.8547, 0.25], ["Zn", "8f", 0.1988, 0.3442, 0.1108], ["B", "8f", 0.0293, 0.1576, 0.5825], ["B", "8f", 0.1605, 0.3434, 0.4153], ["B", "8f", 0.216, 0.2724, 0.6693], ["B", "8f", 0.2335, 0.1729, 0.2037], ["B", "8f", 0.2361, 0.4606, 0.7055], ["O", "8f", 0.0275, 0.3801, 0.4418], ["O", "8f", 0.0534, 0.2238, 0.6386], ["O", "8f", 0.1253, 0.1234, 0.9473], ["O", "8f", 0.1426, 0.2747, 0.3602], ["O", "8f", 0.174, 0.1221, 0.5563], ["O", "8f", 0.2084, 0.3844, 0.6546], ["O", "8f", 0.2089, 0.1982, 0.1362], ["O", "8f", 0.2367, 0.0684, 0.2236], ["O", "8f", 0.2397, 0.4386, 0.1907], ["O", "8f", 0.2461, 0.2533, 0.7442]], "relaxed_in": "r²SCAN", "starting_structure": "a calculated one from the Materials Project"}, "values": {"refractive_index_at_long_wavelengths": 1.53, "electronic_permittivity": 2.33, "refractive_index_at_589_nm": 1.54, "refractive_index_at_589_nm_by_polarisation": {"along a": 1.53, "along b": 1.54, "perpendicular to the ab plane": 1.55}, "birefringence_at_long_wavelengths": 0.019, "birefringence_at_589_nm": 0.02, "abbe_number": 71, "onset_of_direct_absorption_at_1_per_μm_eV": 6.18, "onset_above_band_gap_eV": 0.17, "onset_of_direct_absorption_at_10_per_μm_eV": 8.32, "direct_absorption_at_589_nm_per_μm": 0, "efficiency_of_an_ideal_solar_cell_0.5_μm_thick_by_direct_absorption_percent": 0.0}, "ground_state": {"method": "r²SCAN", "program": "dft", "energy_above_hull_meV_per_atom": 1, "magnetic_order": "none"}, "notes_on_the_results": {"notes": ["Every transition is moved up by 1.24 eV, which makes the least direct gap 6.06 eV, as in HSE06. The band gap in HSE06 is 6.01 eV, and without phonons nothing is absorbed between the two.", "The transition across r²SCAN's least direct gap, at Γ, is weak: its Kane energy 2|p|²/m is 0.45 eV, as a mean over polarisations. That is summed over the 4 transitions within about 0.03 eV of the lowest. The first transition at that point whose mean Kane energy is 1 eV or more lies 2.91 eV higher.", "Some polarisation reaches 1 per μm at 6.09 eV, and at 6.37 eV all of them do, a spread of 0.29 eV. The first polarisation lies nearly perpendicular to the ab plane and the last along b, 90° apart.", "Up to 13 eV, the mean ε₂, smoothed by 0.1 eV, has peaks of 2.1 at 9.4 eV and 1.9 at 10.7 eV."]}, "run_times": {"this_property": ["HSE06 single point with band energies (76 atoms, 9 k-points, bands at 6 k-points): 60 s on 32 vCPUs (AMD EPYC).", "r²SCAN single point with independent-particle optics (76 atoms, 24 k-points, 12-point k-mesh for the optics, 443 bands, k·p interpolation between the k-points): 80 s on 16 vCPUs (AMD EPYC).", "r²SCAN single point with independent-particle optics (76 atoms, 24 k-points, 1 k-point for the optics, 137 empty bands): 52 s on 16 vCPUs (AMD EPYC).", "Together these used 67 vCPU-minutes."]}}